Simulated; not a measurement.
{"formula": "CrP4O12", "space_group": "P2_1", "property": "effective masses", "method": {"name": "r²SCAN+U without spin–orbit coupling or phonons, as the bare bands' conductivity masses, averaged over each edge's carriers at 300 K", "program": "The DFT code and BoltzTraP2 26.3.1"}, "notes": ["A carrier's mass is the harmonic mean over directions.", "The distance to the next band is the least at one k-point, among the states within 0.1 eV of the edge.", "A density-of-states mass is that of one band with both spins which would hold as many carriers.", "The moments are held in their order, which a real crystal may have lost at 300 K. Another order, even of nearly the same energy, can halve or double a heavy mass.", "Values are capped at 50 mₑ. A heavier mass is only rough, and the interpolation's noise can make it far too light.", "These masses can depend strongly on the U, and with the same U two codes differed by a quarter in one of our tests. Real carriers in such a crystal may hop as small polarons, which are left out.", "Coordinates of k are in the reciprocal axes of the conventional cell.", "The remaining notes are on the crystal's structure and ground state.", "r²SCAN+U can choose the wrong magnetic order, or give one to a crystal that really has none."], "caution": "Some of these results are doubtful; see the notes after them.", "structure": {"cell": {"a": 5.076, "b": 13.355, "c": 7.351, "beta": 101.32}, "sites": [["Cr", "2a", 0.0027, -0.0011, 0.0082], ["P", "2a", 0.2826, 0.5918, 0.364], ["P", "2a", 0.3788, 0.9476, 0.4013], ["P", "2a", 0.472, 0.363, 0.9313], ["P", "2a", 0.4756, 0.1359, 0.9434], ["O", "2a", 0.1308, 0.6819, 0.3876], ["O", "2a", 0.126, 0.5081, 0.2442], ["O", "2a", 0.1433, 0.9924, 0.2629], ["O", "2a", 0.1981, 0.378, 0.9765], ["O", "2a", 0.2055, 0.1213, 0.9932], ["O", "2a", 0.2956, 0.5791, 0.942], ["O", "2a", 0.3268, 0.8971, 0.5653], ["O", "2a", 0.3036, 0.923, 0.9592], ["O", "2a", 0.419, 0.5415, 0.553], ["O", "2a", 0.448, 0.7501, 0.0317], ["O", "2a", 0.4541, 0.378, 0.7165], ["O", "2a", 0.4595, 0.1143, 0.7303]], "relaxed_in": "r²SCAN+U (U = 1 eV on Cr)", "starting_structure": "a calculated one from the Materials Project"}, "values": {"electron_mass_mₑ": "over 50", "electron_masses_by_direction_mₑ": {"at 14° from [101]": 48, "along b": "over 50", "at 7° from [10−1]": "over 50"}, "electron_density_of_states_mass_mₑ": 16, "effective_density_of_conduction_states_at_300_K_per_cm3": 1.6e+21, "conduction_bottom_at": "zone-boundary point k = (0, 0, 0.5)", "distance_to_the_next_conduction_band_of_its_spin_eV": 0.0, "distance_to_the_conduction_bottom_of_the_other_spin_eV": 2.22, "hole_mass_mₑ": 14, "hole_masses_by_direction_mₑ": {"along b": 8.9, "at 17° from the normal to the ab plane": 12, "at 17° from a": 49}, "hole_density_of_states_mass_mₑ": 8.0, "effective_density_of_valence_states_at_300_K_per_cm3": 5.6e+20, "valence_top_at": "near k = (0.15, 0, −0.07)", "distance_to_the_next_valence_band_of_its_spin_eV": 0.0, "distance_to_the_valence_top_of_the_other_spin_eV": 0.23}, "ground_state": {"method": "r²SCAN+U", "program": "dft", "energy_above_hull_meV_per_atom": 65, "magnetic_order": "ferromagnetic", "kind_of_order_is_decided_in_this_method": false}, "notes_on_the_results": {"notes": ["Electrons, whose edge lies at the zone-boundary point k = (0, 0, 0.5): 47.9 mₑ at 14° from [101], 160 along b and 170 at 7° from [10−1], with a harmonic mean of 90. Their density-of-states mass, that of one band with both spins which would hold as many carriers as all their valleys do, is 16.3 mₑ. Two bands of one spin meet at the edge, to within 5 meV. The other spin's edge lies about 2.22 eV higher.", "HSE06 puts the valence top at Γ, so the holes' masses may differ from these.", "The gap of these bands, 0.76 eV, is well under HSE06's, 1.71, but HSE06 can overstate the gaps of such compounds, so either may be the nearer.", "The interpolation failed our checks on a uniform k-mesh of 120 points, so these masses are from one of 288, with any finer points near the band edges.", "The remaining notes are on the crystal's structure and ground state.", "The magnetic order is undecided, since the lowest states are too close to rank with confidence.", "In our tests on oxides of tetravalent or pentavalent Cr, so narrow a gap in r²SCAN with a U was typically a quarter of HSE06's. So it may be several times too narrow, though the only one that we could set against measurement was too wide."], "on_the_method": {"known_error": "We have no test on magnets or on bands as narrow as its electrons' and holes', whose masses depend strongly on the functional and the U, and whose real carriers often hop as small polarons."}}, "run_times": {"this_property": ["r²SCAN+U single point with band energies, 12 runs (34 atoms, 80 k-points, spin-polarised): from 69 s (bands at 1 k-point) to 11 min (bands at 320 k-points) on 16 vCPUs (Intel Xeon), summing to 62 min.", "BoltzTraP2, band interpolation and Boltzmann transport, 2 runs (34 atoms, 18 bands): 6 s (107 irreducible k-points) and 12 s (946 irreducible k-points) on 4 vCPUs (AMD EPYC).", "Together these used 17 vCPU-hours."]}}